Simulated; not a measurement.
{"formula": "In2Te2Se", "space_group": "Cc", "property": "lattice thermal conductivity", "of": {"temperature_K": 600}, "method": {"name": "the phonons' Boltzmann equation with three-phonon, four-phonon and isotope scattering, and wave-like tunnelling between branches, on forces from r²SCAN+rVV10", "program": "The DFT code, phono3py 4.13 and FourPhonon 1.3, with our own scripts for the force constants", "known_error": "In our test of r²SCAN near 300 K on 7 crystals with such strongly damped phonons, it was typically a factor of 1.4 from the measured value, and mostly too low."}, "notes": ["The crystal is taken as perfectly ordered, and any mixing of its elements on one kind of site, as in a solid solution, would usually lower the conductivity, and greatly if their masses differ widely.", "The conductivity is a mean over directions, for the perfect lattice as it is at 0 K, whether or not that survives to this temperature.", "The force constants were fitted to the forces in 142 randomly displaced supercells, with Born charges found by perturbation theory with r²SCAN.", "The strongest bonds set the cubic forces' share, which says little of a loosely held atom.", "The carriers' medians are weighted by the heat that each mode carries, and that of the free path needn't be the product of the other two. These medians follow whichever modes still carry the heat, so more scattering can raise them.", "Branches are counted from the lowest at each wavevector.", "The phonons' mesh has 990 wavevectors, and a listed mode's share of the heat is that of all its equivalent wavevectors together. The modes nearest Γ also stand for the longer waves that the mesh misses, so their shares, and those of the lowest frequencies, depend on the mesh. The four-phonon rates are sampled at random, so the lifetime and share of a mode that is scattered mostly that way can be far off.", "Tunnelling between branches is in the conductivity, and is left out of the shares of the heat and of the medians.", "The grains' walls are taken to scatter every phonon. The values by axis within one grain have the bulk crystal's tunnelling.", "An element's sites are numbered in the order in which the structure lists them.", "Wavevectors q are in the reciprocal axes of the conventional cell.", "The values leave out spin–orbit coupling.", "The remaining notes are on the crystal's structure and ground state.", "The gap in r²SCAN+rVV10 is typically 20 to 30% too narrow, by our tests.", "With spin–orbit coupling a gap in r²SCAN+rVV10 is usually too narrow, so it needn't be nearer the real one than the gap without."], "caution": "Some of these results are doubtful; see the notes after them.", "structure": {"cell": {"a": 7.445, "b": 12.829, "c": 7.536, "beta": 109.44}, "sites": [["In", "4a", 0, 0.0895, 0], ["In", "4a", 0.046, 0.2575, 0.5094], ["Te", "4a", 0.1494, 0.2773, 0.9034], ["Te", "4a", 0.1939, 0.076, 0.3937], ["Se", "4a", 0.1397, 0.4185, 0.3629]], "relaxed_in": "r²SCAN+rVV10", "starting_structure": "a calculated one, made by putting other elements into a structure from the Materials Project or the Crystallography Open Database and relaxing it with the learned potential PET-OMat"}, "values": {"conductivity_W_per_m_K": 0.83, "conductivity_by_axis_W_per_m_K": {"a": 0.95, "b": 0.65, "c": 0.95}, "principal_conductivities_W_per_m_K": [0.65, 0.82, 1.0], "isotopically_pure_conductivity_W_per_m_K": 0.83, "conductivity_in_100_nm_grains_W_per_m_K": 0.65, "conductivity_by_axis_within_one_100_nm_grain_W_per_m_K": {"a": 0.74, "b": 0.53, "c": 0.75}, "frequency_below_which_heat_is_carried_in_100_nm_grains_cm-1": {"50%": 25, "90%": 48}, "percent_of_heat_by_the_lowest_three_branches_in_100_nm_grains": 80, "lattice_thermal_diffusivity_mm2_per_s": 0.69, "isochoric_heat_capacity_MJ_per_m3_K": 1.21, "heat_carriers": {"median_free_path_nm": 23, "median_speed_km_per_s": 1.5, "median_lifetime_ps": 14, "percent_of_heat_capacity_that_carries_half_the_heat": 0.92}, "frequency_below_which_heat_is_carried_cm-1": {"50%": 22, "90%": 42}, "percent_of_heat_by_frequency_cm-1": {"0 to 10": 11, "10 to 20": 31, "20 to 30": 30, "30 to 40": 16, "40 to 50": 4, "50 to 60": 2, "60 to 70": 1, "over 70": 4}, "percent_of_heat_by_branch": {"1": 34, "2": 30, "3": 20, "4": 5, "5": 3, "6": 1, "7 to 30": 8}, "modes_that_carry_the_most_heat": [{"branch": 1, "at": "q = (1/11, 0, 0)", "equivalent_wavevectors": 2, "frequency_cm-1": 6, "speed_km_per_s": 1.5, "lifetime_ps": 150, "percent_of_heat": 1.6}, {"branch": 2, "at": "q = (1/11, 0, 0)", "equivalent_wavevectors": 2, "frequency_cm-1": 6, "speed_km_per_s": 1.6, "lifetime_ps": 130, "percent_of_heat": 1.6}, {"branch": 3, "at": "q = (1/11, 1/5, 0)", "equivalent_wavevectors": 4, "frequency_cm-1": 18, "speed_km_per_s": 2.7, "lifetime_ps": 21, "percent_of_heat": 1.6}, {"branch": 2, "at": "q = (1/11, 1/5, −1/9)", "equivalent_wavevectors": 4, "frequency_cm-1": 13, "speed_km_per_s": 2.2, "lifetime_ps": 31, "percent_of_heat": 1.6}, {"branch": 1, "at": "q = (0, 1/5, 1/9)", "equivalent_wavevectors": 4, "frequency_cm-1": 10, "speed_km_per_s": 1.9, "lifetime_ps": 39, "percent_of_heat": 1.6}, {"branch": 3, "at": "q = (1/11, 0, 0)", "equivalent_wavevectors": 2, "frequency_cm-1": 14, "speed_km_per_s": 3.2, "lifetime_ps": 30, "percent_of_heat": 1.6}, {"branch": 2, "at": "q = (1/11, 1/5, 0)", "equivalent_wavevectors": 4, "frequency_cm-1": 12, "speed_km_per_s": 1.8, "lifetime_ps": 36, "percent_of_heat": 1.3}, {"branch": 2, "at": "q = (0, 0, 1/9)", "equivalent_wavevectors": 2, "frequency_cm-1": 7, "speed_km_per_s": 1.5, "lifetime_ps": 92, "percent_of_heat": 1.3}], "heat_capacity_weighted_anharmonic_linewidth_percent_of_frequency": 5.5, "that_linewidth_without_four_phonon_scattering_percent": 2.1, "cubic_forces_at_classical_thermal_displacements_percent_of_harmonic": 29, "four_phonon_percent_of_heat_carrying_phonons_scattering": 29, "tunnelling_percent_of_conductivity": 14}, "ground_state": {"method": "r²SCAN+rVV10", "program": "dft", "energy_above_hull_meV_per_atom": 11, "magnetic_order": "none"}, "notes_on_the_results": {"notes": ["The direction of the lowest principal value lies along b.", "The conductivity would be 58% higher without four-phonon scattering, and unchanged in the relaxation-time approximation. The rise without four-phonon scattering is more than those collisions' share suggests, partly since it rests on modes with little other scattering, which are sampled coarsely.", "Our own correction for the longest sound waves, which phono3py's mesh samples poorly, gives 10% of the conductivity.", "Tunnelling isn't calculated again for the mean values without four-phonon scattering, with one isotope of each element and in grains, but is held at 0.11 W/(m K).", "By the fitted force constants, the lowest optical mode at Γ is 32 cm⁻¹, moving the atoms mostly along b, with 39% of its kinetic energy on In (22% on In2 and 17% on In1), 35% on Te (18% on Te2 and 17% on Te1) and 26% on Se; and the lowest mode of the waves that double the cell, at q = (0, 0, 1/2), is 23 cm⁻¹, with 42% of its kinetic energy on Te (22% on Te2 and 19% on Te1), 42% on In (22% on In1 and 20% on In2) and 17% on Se. Under 40 cm⁻¹ the fit can be off by tens of cm⁻¹, and can hide a weak instability.", "At 600 K its phonons are strongly damped. Heat then also shifts their frequencies, which is left out, and can change the value by a third or more.", "A separate calculation of its harmonic spectrum, by frozen waves, found no imaginary mode at its own wavevectors."]}, "run_times": {"this_property": ["Drawing of randomly displaced supercells: 2 s on 4 vCPUs (AMD EPYC).", "r²SCAN+rVV10 single point, 146 runs: from 8 s (30 atoms, 6 k-points) to 53 s (50 atoms, 12 k-points) on 16 vCPUs (AMD EPYC), summing to 43 min.", "r²SCAN DFPT permittivity and Born charges with their ground state (10 atoms, 84 k-points, 288-point k-mesh for the density and further k-points of its own for the field's response): 2.4 min on 16 vCPUs (AMD EPYC).", "phono3py and FourPhonon, phonon Boltzmann transport with three-phonon scattering and randomly sampled four-phonon processes, after a fit of force constants to given forces (10 atoms, 990 three-phonon q-points): 5.0 min on 16 vCPUs (Intel Xeon).", "Together these used 13 vCPU-hours."]}}